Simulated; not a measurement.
{"formula": "CaZrO3", "space_group": "Pm-3m", "property": "relaxed structure and ground state", "method": {"name": "PBE0", "program": "dft", "in_general": "The crystal is relaxed with density functional theory in a plane-wave PAW code, using PBE0, a hybrid functional with a quarter of exact exchange, with spin. DFT starts from a learned potential's guess (PET-MAD or PET-OMat) where that lies near the starting structure, and from the starting structure too where the guess goes far. A few collinear magnetic orders are tried wherever a moment survives, and the relaxation keeps the starting symmetry unless such an order lowers it. All this is at 0 K, for perfectly ordered crystals, without zero-point energy, spin–orbit coupling, a Hubbard U or long-range dispersion forces. Here r²SCAN relaxes each crystal first and searches its magnetic orders. PBE0 then relaxes it again on a coarser k-mesh, and its energy is corrected to the usual mesh by the change that r²SCAN shows between the two. In HSE06, where we tested it, that leaves an error of about 2 meV per atom in an insulator, and up to 20 in a metal. Where both functionals give a crystal no moments and a gap of over 0.15 eV, and r²SCAN shows that the coarser mesh displaces its structure, that is corrected in the same way."}, "values": {"volume_Å3_per_atom": 13.81, "density_g_per_cm3": 4.31, "formation_energy_eV_per_atom": -3.261, "band_gap_eV": 5.66, "least_direct_gap_eV": 6.09, "magnetic_order": "none"}, "structure": {"cell": {"a": 4.102}, "sites": [["Ca", "1a", 0, 0, 0], ["Zr", "1b", 0.5, 0.5, 0.5], ["O", "3c", 0, 0.5, 0.5]], "relaxed_in": "PBE0", "starting_structure": "a calculated one from the Materials Project", "before_relaxation": {"space_group": "Pm-3m", "cell": {"a": 4.137}, "sites": [["Ca", "1a", 0, 0, 0], ["Zr", "1b", 0.5, 0.5, 0.5], ["O", "3c", 0, 0.5, 0.5]]}}, "notes_on_the_results": {"notes": ["Relaxed CaZrO₃: space group Pm-3m, 5 atoms in the primitive cell, 13.81 Å³ per atom, 4.31 g/cm³", "Neighbours: Ca has 12 O at 2.90 Å [CaO₁₂ cuboctahedron]. Zr has 6 O at 2.05 Å [ZrO₆ octahedron]. O has 2 Zr at 2.05 Å (180° apart) and 4 Ca at 2.90 Å. The shortest Ca–Zr distance is 3.55 Å.", "Formation energy: −3.261 eV per atom, from fcc Ca (space group Fm-3m), hcp Zr (space group P6_3/mmc) and O₂ molecules.", "Magnetism: no moments.", "r²SCAN had relaxed the crystal to 13.90 Å³ per atom.", "Band gap (PBE0): 5.66 eV, indirect, from R to Γ. The least direct gap is 6.09 eV, at Γ. On this structure r²SCAN's gap is 3.91 eV, and its least direct gap is 4.23 eV."], "on_the_method": {"caveats": ["At room temperature the crystal is orthorhombic, so a measurement may be of that form and not of this one."]}}, "run_times": {"this_calculation": ["The learned potential PET-MAD, first guess at the structure, which DFT may not use (5 atoms): 21 s on 4 vCPUs (AMD EPYC).", "r²SCAN single point, 4 runs (5 atoms): from 5 s (9×9×9 k-mesh) to 7 s (128 k-points, spin-polarised) on 4 vCPUs (Intel Xeon), summing to 22 s.", "r²SCAN relaxation (5 atoms, 128 k-points, 4 steps): 10 s on 4 vCPUs (Intel Xeon).", "PBE0 relaxation (5 atoms, 54 k-points, 4 steps): 7 s on 16 vCPUs (Intel Xeon).", "r²SCAN single point with band energies, 2 runs (5 atoms, 128 k-points): 5 s (bands at 4 k-points) and 7 s (bands at 49 k-points) on 4 vCPUs (Intel Xeon).", "PBE0 single point with band energies (5 atoms, 5×5×5 k-mesh, bands at 1 k-point): 6 s on 16 vCPUs (Intel Xeon).", "Together these used 7.8 vCPU-minutes."]}}